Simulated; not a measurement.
{"formula": "Tm2Ge2O7", "space_group": "P4_12_12", "property": "lattice thermal conductivity", "of": {"temperature_K": 600}, "method": {"name": "the phonons' Boltzmann equation with three-phonon, four-phonon and isotope scattering, and wave-like tunnelling between branches, on forces from r²SCAN", "program": "Our DFT code, phono3py 4.13 and FourPhonon 1.3, with our own scripts for the force constants", "known_error": "In our test of r²SCAN near 300 K on 7 crystals with such strongly damped phonons, it was typically a factor of 1.4 from the measured value, and mostly too low."}, "notes": ["The conductivity is a mean over directions, for the perfect lattice as it is at 0 K, whether or not that survives to this temperature.", "The force constants were fitted to the forces in 36 randomly displaced supercells, with Born charges found by perturbation theory in our DFT code with r²SCAN.", "The strongest bonds set the cubic forces' share, which says little of a loosely held atom.", "The carriers' medians are weighted by the heat that each mode carries, and that of the free path needn't be the product of the other two. These medians follow whichever modes still carry the heat, so more scattering can raise them.", "Branches are counted from the lowest at each wavevector.", "The phonons' mesh has 75 wavevectors, and a listed mode's share of the heat is that of all its equivalent wavevectors together. The modes nearest Γ also stand for the longer waves that the mesh misses, so their shares, and those of the lowest frequencies, depend on the mesh.", "Tunnelling between branches is in the conductivity, and is left out of the shares of the heat and of the medians.", "The 4f levels of Tm, which scatter phonons and hold heat in a real crystal, are left out.", "Wavevectors q are in the reciprocal axes of the conventional cell.", "Our tests of these vibrations against measurement had no crystal with a partly filled 4f shell in the core.", "The remaining notes are on the crystal's structure and ground state.", "A real form can lie above another if it is made at high pressure or temperature. DFT can also misrank two forms, as r²SCAN puts rutile above anatase, and hcp Co above bcc.", "Tm is calculated as trivalent, with its 4f electrons held in the core, so their moment and levels are left out. Its PAW file is pslibrary's, regenerated with an added f projector that was set by agreement with VASP.", "Tm's empty 4f level may really lie below the conduction band, and narrow the gap.", "The gap in r²SCAN is usually too narrow, unless a real 4f level lies inside it."], "caution": "Some of these results are doubtful; see the notes after them.", "values": {"conductivity_W_per_m_K": 2.5, "conductivity_by_axis_W_per_m_K": {"a": 2.3, "b": 2.3, "c": 2.8}, "isotopically_pure_conductivity_W_per_m_K": 2.5, "conductivity_in_100_nm_grains_W_per_m_K": 2.0, "conductivity_by_axis_within_one_100_nm_grain_W_per_m_K": {"a": 1.9, "b": 1.9, "c": 2.3}, "frequency_below_which_heat_is_carried_in_100_nm_grains_cm-1": {"50%": 57, "90%": 123}, "percent_of_heat_by_the_lowest_three_branches_in_100_nm_grains": 65, "lattice_thermal_diffusivity_mm2_per_s": 0.82, "isochoric_heat_capacity_MJ_per_m3_K": 3.0, "heat_carriers": {"median_free_path_nm": 23, "median_speed_km_per_s": 2.6, "median_lifetime_ps": 6.7, "percent_of_heat_capacity_that_carries_half_the_heat": 0.49}, "frequency_below_which_heat_is_carried_cm-1": {"50%": 55, "90%": 104}, "percent_of_heat_by_frequency_cm-1": {"0 to 40": 31, "40 to 60": 34, "60 to 80": 20, "80 to 100": 5, "100 to 120": 3, "120 to 140": 2, "140 to 160": 1, "160 to 180": 1, "over 180": 5}, "percent_of_heat_by_branch": {"1": 28, "2": 30, "3": 12, "4": 4, "5": 9, "6": 3, "7 to 132": 13}, "modes_that_carry_the_most_heat": [{"branch": 2, "at": "q = (1/5, 0, 0)", "equivalent_wavevectors": 4, "frequency_cm-1": 28, "speed_km_per_s": 2.7, "lifetime_ps": 31, "percent_of_heat": 9.5}, {"branch": 1, "at": "q = (1/5, 0, 1/3)", "equivalent_wavevectors": 8, "frequency_cm-1": 36, "speed_km_per_s": 2.5, "lifetime_ps": 16, "percent_of_heat": 7.0}, {"branch": 3, "at": "q = (1/5, 0, 0)", "equivalent_wavevectors": 4, "frequency_cm-1": 59, "speed_km_per_s": 4.8, "lifetime_ps": 6.5, "percent_of_heat": 6.2}, {"branch": 2, "at": "q = (1/5, 0, 1/3)", "equivalent_wavevectors": 8, "frequency_cm-1": 49, "speed_km_per_s": 3.3, "lifetime_ps": 7.7, "percent_of_heat": 6.0}, {"branch": 1, "at": "q = (1/5, 0, 0)", "equivalent_wavevectors": 4, "frequency_cm-1": 26, "speed_km_per_s": 2.6, "lifetime_ps": 20, "percent_of_heat": 5.6}, {"branch": 2, "at": "q = (1/5, 1/5, 1/3)", "equivalent_wavevectors": 8, "frequency_cm-1": 55, "speed_km_per_s": 3.2, "lifetime_ps": 6.8, "percent_of_heat": 4.5}, {"branch": 1, "at": "q = (1/5, 1/5, 1/3)", "equivalent_wavevectors": 8, "frequency_cm-1": 54, "speed_km_per_s": 3.0, "lifetime_ps": 7.7, "percent_of_heat": 4.2}, {"branch": 5, "at": "q = (1/5, 0, 1/3)", "equivalent_wavevectors": 8, "frequency_cm-1": 73, "speed_km_per_s": 4.2, "lifetime_ps": 3.3, "percent_of_heat": 4.2}], "heat_capacity_weighted_anharmonic_linewidth_percent_of_frequency": 4.3, "cubic_forces_at_classical_thermal_displacements_percent_of_harmonic": 20, "four_phonon_percent_of_heat_carrying_phonons_scattering": 14, "tunnelling_percent_of_conductivity": 26}, "structure": {"cell": {"a": 6.727, "c": 12.25}, "sites": [["Tm", "8b", 0.1271, 0.3555, 0.1144], ["Ge", "8b", 0.1009, 0.1502, 0.632], ["O", "4a", 0.8041, 0.8041, 0], ["O", "8b", 0.0356, 0.0783, 0.8714], ["O", "8b", 0.0651, 0.6623, 0.1793], ["O", "8b", 0.1432, 0.321, 0.2938]], "relaxed_in": "r²SCAN", "starting_structure": "a calculated one from the Materials Project"}, "ground_state": {"method": "r²SCAN", "program": "our DFT code", "energy_above_hull_meV_per_atom": 19, "magnetic_order_without_4f_moments": "none"}, "notes_on_the_results": {"notes": ["The conductivity would be 14% higher without four-phonon scattering, and unchanged in the relaxation-time approximation.", "Our own correction for the longest sound waves, which phono3py's mesh samples poorly, gives 17% of the conductivity.", "The grains' walls are taken to scatter every phonon. The conductivity in grains includes 0.65 W/(m K) of tunnelling, which was calculated again with the walls' scattering added to the modes' widths. The values by axis within one grain include tunnelling.", "Tunnelling isn't calculated again for the mean values without four-phonon scattering and with one isotope of each element, but is held at 0.65 W/(m K).", "By the fitted force constants, the lowest optical mode at Γ is 59 cm⁻¹, moving the atoms mostly perpendicular to c, with 67% of its kinetic energy on Tm, 18% on Ge and 15% on O; and the lowest mode of the waves that double the cell, at Z, is 35 cm⁻¹, moving the atoms mostly perpendicular to c, with 59% of its kinetic energy on Tm, 24% on Ge and 18% on O. Under 40 cm⁻¹ the fit can be off by tens of cm⁻¹, and can hide a weak instability. A mode can be low because its atoms are heavy, so these shares needn't show which atom is held most loosely.", "At 600 K its phonons are strongly damped. Heat then also shifts their frequencies, which is left out, and can change the value by a third or more.", "A separate calculation of its harmonic spectrum, by frozen waves, found no imaginary mode at its own wavevectors.", "The remaining notes are on the crystal's structure and ground state.", "The crystal lies 19 meV per atom above another structure of this formula, one built by analogy with a form of Ho₂Ge₂O₇, in space group Fd-3m."]}, "run_times": {"this_property": ["Drawing of randomly displaced supercells: 4 s on 4 vCPUs (AMD EPYC).", "Our DFT code, r²SCAN single point, 40 runs: from 10 s (132 atoms, 2 k-points) to 83 s (220 atoms, 6 k-points) on 16 vCPUs, summing to 18 min.", "Our DFT code, r²SCAN DFPT permittivity and Born charges with their ground state (44 atoms, 16 k-points, 72-point k-mesh for the field's response in a reduced basis): 11 min on 16 vCPUs (Intel Xeon).", "phono3py and FourPhonon, phonon Boltzmann transport with three-phonon scattering and randomly sampled four-phonon processes, after a fit of force constants to given forces (44 atoms, 75 three-phonon q-points): 8.1 min on 16 vCPUs (AMD EPYC).", "Together these used 9.7 vCPU-hours."]}}